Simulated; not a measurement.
{"formula": "FeCo2Pt5", "space_group": "Pbam", "property": "electric field gradients and quadrupole couplings", "method": {"name": "r²SCAN", "program": "dft", "known_error": "These runs use the DFT code's usual PAW data, as the ground state did."}, "notes": ["The gradients are for atoms at rest. Vzz is the tensor's principal value of largest size. A coupling is the size of eQVzz/h, for the isotope's tabulated quadrupole moment Q (Stone, IAEA, INDC(NDS)-0833, 2021). A site's number counts its element's sites in the structure's order.", "Spin–orbit coupling is left out, which can move the gradients at and beside Pt. In our tests it moved some heavy elements' by next to nothing, and Bi's in Bi₂Se₃ by over half.", "The gradients are those of the magnetic state, whose order, uneven filling of the orbitals or slight distortion can give a site a gradient or an asymmetry that the structure's symmetry forbids. Where it makes a site's atoms differ, the largest is given. An NQR line leaves out the hyperfine field of that order, which would split it.", "The remaining notes are on the crystal's structure and ground state.", "r²SCAN puts the magnetic metals Cr, Fe and Co too low in energy beside many of their compounds, so one that has been made can seem unstable, most of all where that element is among its competing phases.", "r²SCAN can give a metal moments that are too large, or that the real one lacks, and can choose the wrong order."], "caution": "Some of these results are doubtful; see the notes after them.", "structure": {"cell": {"a": 5.429, "b": 10.887, "c": 3.818}, "sites": [["Fe", "2a", 0, 0, 0], ["Co", "4h", 0.2486, 0.3752, 0.5], ["Pt", "2c", 0, 0.5, 0], ["Pt", "4g", 0.0142, 0.7571, 0], ["Pt", "4h", 0.2406, 0.1187, 0.5]], "relaxed_in": "r²SCAN", "starting_structure": "a calculated one from the Alexandria database"}, "values": {"sites": {"Fe": {"Vzz_1e21_V_per_m2": -1.73, "asymmetry": 0.3}, "Co": {"Vzz_1e21_V_per_m2": -3.66, "asymmetry": 0.01, "isotope": "59Co", "quadrupole_coupling_size_MHz": 37.2, "highest_NQR_line_MHz": 7.97}, "Pt1": {"Vzz_1e21_V_per_m2": 6.91, "asymmetry": 0.46, "Vzz_axis": "at 45° to its shortest bond (to Co)"}, "Pt2": {"Vzz_1e21_V_per_m2": -7.17, "asymmetry": 0.18, "Vzz_axis": "at 84° to its shortest bond (to Co)"}, "Pt3": {"Vzz_1e21_V_per_m2": 5.99, "asymmetry": 0.84, "Vzz_axis": "at 45° to its shortest bond (to Co)"}}}, "ground_state": {"method": "r²SCAN", "program": "dft", "energy_above_hull_meV_per_atom": 28, "magnetic_order": "ferromagnetic", "kind_of_order_is_decided_in_this_method": false}, "notes_on_the_results": {"notes": ["By Löwdin's projections in the DFT code, Pt1's d orbitals hold 9.03 electrons, and dxy + dx²−y² − (dxz + dyz)/2 − dz² is −0.09, with z along the axis of Vzz; Pt2's d orbitals hold 9.02 electrons, and dxy + dx²−y² − (dxz + dyz)/2 − dz² is +0.05, with z along the axis of Vzz; Pt3's d orbitals hold 9.03 electrons, and dxy + dx²−y² − (dxz + dyz)/2 − dz² is −0.06, with z along the axis of Vzz. These counts move charge from anions to cations, so they compare only between sites with like neighbours, and to about 0.03 electron. A positive imbalance makes Vzz more positive, but uneven p orbitals, which aren't counted, often outweigh it.", "The gradient at Pt1, Pt2 and Pt3 is what is left of large parts that cancel.", "At Fe and Co, a coarser mesh of k-points may change the gradient by up to a quarter, or by 0.04 × 10²¹ V/m² where it is small.", "We haven't compared a gradient at Pt1, Pt2 and Pt3 with measurement, so the known error doesn't cover it.", "Where the asymmetry is near 1, Vzz's sign and axis say little.", "The remaining notes are on the crystal's structure and ground state.", "The magnetic order is undecided, since the lowest states are too close to rank with confidence."]}, "run_times": {"this_property": ["r²SCAN single point with electric field gradients (16 atoms, 840 k-points, spin-polarised): 4.2 min on 16 vCPUs (Intel Xeon).", "r²SCAN single point with electric field gradients on a coarser k-mesh as a check (16 atoms, 420 k-points, spin-polarised): 2.1 min on 16 vCPUs (Intel Xeon).", "r²SCAN single point (16 atoms, 448 k-points, spin-polarised): 3.7 min on 16 vCPUs (Intel Xeon).", "Together these used 2.7 vCPU-hours."]}}